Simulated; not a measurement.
{"guest": "H", "face": "W(100)", "about": "H in place of W, from the face inwards. That bears on whether it gathers at the face of a growing film of W, or is buried in it.", "method": "Plane-wave PAW DFT in VASP 6.6.1, with its usual datasets at 450 eV. rev-vdW-DF2 made the structures, from the proposals of the learned potential PET-MAD. RPBE, BEEF-vdW and r²SCAN+rVV10 are single points on those, with all lengths scaled to each one's own lattice. The face is an ideal one, in a small cell with no other defect, and energies are electronic unless they say otherwise. The slab is W56, 9.4 Å thick with its lowest 16 atoms held, in a cell of 0.81 nm² by 23 Å. Its k-mesh is 3×3 for structures and 4×4 shifted for energies, which are extrapolated from a Gaussian smearing of 0.2 eV, and have a dipole correction. The slab's runs have no spin, and each state was tested for a magnet from one start in rev-vdW-DF2. Against rev-vdW-DF2's, lengths are +0.8% in RPBE, +0.5% in BEEF-vdW, -0.1% in r²SCAN+rVV10. The guest is counted from ½ H2, in the gas, and the atom that it replaces from solid W.", "search": "One W atom was replaced in each of 4 of its planes. At each site, PET-MAD relaxed 32 starts up to 1.5 Å off the site, and DFT the lowest one or two that stayed within 2.4 Å of it and left the other atoms on theirs. Any structure in which whole planes of the film had slid was set aside, even if lower, since these values are for the unfaulted film. The guest may be lower between the atoms, on top of the face, or where a neighbour has filled the site, none of which is sought here, and nor is any barrier.", "known_errors": ["Our check against measurements, mostly quoted ones, had only lone atoms in pure metals, with no halogen and only two on a lattice site. It added the interstitials' zero-point energies. For the deepest H's energy against the enthalpy of solution in the bulk, in 14 cases (H), rev-vdW-DF2 was off by a mean 0.11 eV (24% of their mean size), and by 21% in the changes between them, which met our mark. The first figure is 42% in RPBE, 52% in BEEF-vdW and 23% in r²SCAN+rVV10. For the face's state against the deepest, beside the enthalpy of segregation, in 15 cases (C, S, Si and H), rev-vdW-DF2 was off by a mean 0.29 eV (23% of their mean size), and by 56% in the changes between them, which missed our mark. The first figure is 25% in RPBE, 25% in BEEF-vdW and 30% in r²SCAN+rVV10. Those on a lattice site were off by 0.70 eV (50%) and 0.75 eV (79%), against measurements that we had marked beforehand as weak.", "In random samples, the differences between a case's states and tops moved by a mean 0.01 eV (1% of their mean size) and at most 0.10 eV, in 174 cases, with two more k-points each way in rev-vdW-DF2. Lone atoms' formation energies then moved by a mean 0.01 eV (1% of their mean size) and at most 0.14 eV, in 171 cases. The Bader charges' grid wasn't tested.", "Our DFT code, a second code with its own datasets, differed on the energies between states and tops by a mean 0.02 eV (1% of their mean size) and at most 0.14 eV, in 122 cases, and in r²SCAN+rVV10 by a mean 0.02 eV (1% of their mean size) and at most 0.15 eV, in 122 cases. It didn't repeat the formation energies.", "On lattice sites, a larger slab moved those differences in rev-vdW-DF2 by a mean 0.11 eV (13% of their mean size) and at most 0.53 eV, in 18 cases, and the formation energies by a mean 0.09 eV (5% of their mean size) and at most 0.59 eV, in 20 cases.", "Between the atoms, a larger slab moved those differences in rev-vdW-DF2 by a mean 0.08 eV (4% of their mean size) and at most 0.37 eV, in 9 cases, and the formation energies by a mean 0.05 eV (4% of their mean size) and at most 0.20 eV, in 9 cases.", "With three times the starts, on the same potential, 1 of 119 states and 1 of 15 tops were new or over 0.05 eV lower."], "sites": [{"site_under_the_outermost_atoms_Å": 0.0, "the_guest_lies": "at the side of the vacancy, whose own cost these energies include", "formation_energy_eV": {"rev-vdW-DF2": -0.13, "RPBE": -0.03, "BEEF-vdW": 0.03, "r²SCAN+rVV10": -0.12, "range": "0.16 eV, of values near zero", "signs": "too near zero to tell"}, "energy_over_that_at_4.6_Å_eV": {"rev-vdW-DF2": -3.53, "RPBE": -3.42, "BEEF-vdW": -3.62, "r²SCAN+rVV10": -3.75, "range": "0.33 eV, 9% of their mean size", "signs": "agree"}, "in_rev-vdW-DF2": {"move_off_the_site_Å": 1.19, "height_over_the_clean_face's_outermost_atoms_Å": -0.14, "nearest_neighbours_Å": {"W": [1.9, 2.04, 2.07]}, "bader_charge_e": -0.39, "largest_move_of_a_film_atom_Å": 0.31, "it_and_its_neighbours_Å": "H 0.00 0.00 -0.14; W -1.34 1.34 -0.07; W 0.93 1.29 -1.42; W -1.30 -0.98 -1.41"}}, {"site_under_the_outermost_atoms_Å": 1.5, "the_guest_lies": "at the side of the vacancy, whose own cost these energies include", "formation_energy_eV": {"rev-vdW-DF2": 2.05, "RPBE": 2.13, "BEEF-vdW": 2.32, "r²SCAN+rVV10": 2.28, "range": "0.27 eV, 12% of their mean size", "signs": "agree"}, "energy_over_that_at_4.6_Å_eV": {"rev-vdW-DF2": -1.35, "RPBE": -1.25, "BEEF-vdW": -1.33, "r²SCAN+rVV10": -1.35, "range": "0.10 eV, 8% of their mean size", "signs": "agree"}, "in_rev-vdW-DF2": {"move_off_the_site_Å": 0.83, "height_over_the_clean_face's_outermost_atoms_Å": -2.15, "nearest_neighbours_Å": {"W": [1.85, 1.99]}, "bader_charge_e": -0.3, "largest_move_of_a_film_atom_Å": 1.08, "it_and_its_neighbours_Å": "H 0.00 0.00 -2.15; W 0.00 -0.83 -0.50; W 0.01 -1.77 -3.07"}}, {"site_under_the_outermost_atoms_Å": 3.1, "the_guest_lies": "at the side of the vacancy, whose own cost these energies include", "formation_energy_eV": {"rev-vdW-DF2": 2.9, "RPBE": 2.91, "BEEF-vdW": 3.17, "r²SCAN+rVV10": 3.15, "range": "0.27 eV, 9% of their mean size", "signs": "agree"}, "energy_over_that_at_4.6_Å_eV": {"rev-vdW-DF2": -0.49, "RPBE": -0.48, "BEEF-vdW": -0.48, "r²SCAN+rVV10": -0.48, "range": "0.01 eV, 2% of their mean size", "signs": "agree"}, "in_rev-vdW-DF2": {"move_off_the_site_Å": 1.27, "height_over_the_clean_face's_outermost_atoms_Å": -4.34, "nearest_neighbours_Å": {"W": [1.88, 2.17, 2.26, 2.27]}, "bader_charge_e": -0.35, "largest_move_of_a_film_atom_Å": 0.11, "it_and_its_neighbours_Å": "H 0.00 0.00 -4.34; W -0.09 -0.01 -6.22; W 2.15 -0.01 -4.63; W -0.09 2.23 -4.64; W -0.09 -2.25 -4.64"}}, {"site_under_the_outermost_atoms_Å": 4.6, "the_guest_lies": "at the side of the vacancy, whose own cost these energies include", "formation_energy_eV": {"rev-vdW-DF2": 3.39, "RPBE": 3.39, "BEEF-vdW": 3.65, "r²SCAN+rVV10": 3.63, "range": "0.26 eV, 7% of their mean size", "signs": "agree"}, "in_rev-vdW-DF2": {"move_off_the_site_Å": 1.28, "height_over_the_clean_face's_outermost_atoms_Å": -4.63, "nearest_neighbours_Å": {"W": [1.9, 2.12, 2.16]}, "bader_charge_e": -0.35, "largest_move_of_a_film_atom_Å": 0.06, "it_and_its_neighbours_Å": "H 0.00 0.00 -4.63; W -1.22 -1.46 -4.66; W -1.23 0.79 -3.10; W -1.21 0.79 -6.24"}}], "doubts": ["Some of these results are doubtful; see the notes after them."], "notes_on_the_results": {"doubts": ["The state at 0.0 Å isn't the lowest that was found. A structure with the guest over 2.4 Å from the site lies 0.09 eV lower, in rev-vdW-DF2 on the structures' mesh, and such structures weren't sought for themselves.", "The state at 1.5 Å isn't the lowest that was found. A structure with one of the film's atoms moved by over 1.5 Å lies 2.50 eV lower, in rev-vdW-DF2 on the structures' mesh, and such structures weren't sought for themselves."]}, "run_times": ["rev-vdW-DF2 single points on a crystal at several volumes in VASP (1 atoms): 403 s on 16 vCPUs (AMD EPYC).", "RPBE single points on a crystal at several volumes in VASP (1 atoms): 21 s on 16 vCPUs (AMD EPYC).", "BEEF-vdW single points on a crystal at several volumes in VASP (1 atoms): 228 s on 16 vCPUs (Intel Xeon).", "r²SCAN+rVV10 single points on a crystal at several volumes in VASP (1 atoms): 94 s on 16 vCPUs (AMD EPYC).", "a search with the learned potential PET-MAD, 5 runs (56 atoms): 43 to 100 s each on 16 vCPUs (AMD EPYC, Intel Xeon).", "rev-vdW-DF2 relaxation of a slab in VASP, with the learned potential PET-MAD choosing the steps, 11 runs (56 atoms): 1,185 to 2,801 s each on 16 vCPUs (AMD EPYC, Intel Xeon).", "rev-vdW-DF2 single point on a slab in VASP, with Bader's charges by critic2, 8 runs (56 atoms): 588 to 1,170 s each on 16 vCPUs (AMD EPYC).", "RPBE, BEEF-vdW and r²SCAN+rVV10 single points on a slab in VASP, 5 runs (56 atoms): 2,366 to 7,996 s each on 16 vCPUs (AMD EPYC, Intel Xeon).", "rev-vdW-DF2 test for spin in VASP, 5 runs (56 atoms): 2,255 to 3,514 s each on 16 vCPUs (AMD EPYC).", "rev-vdW-DF2 relaxation of a molecule, and its single points in four functionals, in VASP (2 atoms): 132 s on 16 vCPUs (AMD EPYC)."]}